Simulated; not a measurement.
{"material": "amorphous Er₂Ti₂O₇ on 4H-SiC", "family": "amorphous insulators on GaN and silicon carbide", "design": {"channel": "4H-SiC", "host": "Ti", "guest": "Er", "share": 0.5, "nitrogen": 0}, "what": "one periodic stack of amorphous Er₂Ti₂O₇ and 4H-SiC(0001), with two interfaces", "formula": "Er18Ti18C120H24O75Si120", "method": "Quenched from the melt with the learned potential PET-MAD, and partly relaxed in r²SCAN (our DFT code) with the channel's inner planes held. The barriers use this stack's line-up, HSE06 edges for the channel, and dielectric-dependent PBE0 edges for the vibrating glass. The channel is two mirrored halves, whose backs are capped with hydrogen and face each other across a gap.", "check_against_measurements": {"summary": "Barriers for holes were compared with 18 photoemission values from three groups, mostly of simple oxides on GaN. A change of insulator within one group's values was 0.63 eV off, against 1.03 eV for predicting no change, but among the metal oxides alone it was hardly better than predicting no change. Barriers for electrons failed the same check (1.6 eV off, no better than no change), and oxynitrides, the interface's own dipole and the other properties are unchecked.", "properties": {"barrier for holes": {"bar": "missed, with an error in a change of 0.63 eV, where 0.5 was allowed and predicting no change gives 1.03", "least_change_taken_as_resolved": "0.65 eV"}}, "failed": {"barrier for electrons": "an error in a change of 1.63 eV, against a bar of 0.50 and 1.60 for predicting no change"}}, "known_limit": "Against 12 measured cases on GaN and SiC, ten of this method's conduction edges were within about 0.8 eV, as often high as low. MgO's was about 3 eV too low, and that of an oxide of Al and Ti 1.5 eV too high. So a change in the barrier for electrons between insulators was no better than predicting none. Where our DFT code holds a lanthanide's 4f shell in the core, it uses pslibrary's PAW files with an added f projector. That projector was set by agreement with VASP, so a repeat in VASP isn't wholly independent.", "caveats": ["The learned potential treated Er as Y. DFT has Er with its 4f shell in the core, so the edges leave out any 4f levels.", "By our own rule, a cell is partly crystallised if its cations' strongest Bragg peak is over half a perfect crystal's. Glassy ones have 0.15 to 0.4 of it, and some lie between.", "The hybrid's gaps of these glasses can miss those of real films by about 2 eV either way. Silica's is 9.9 eV against a measured 8.9 (Afanas'ev and Stesmans, 2000), and MgO's barriers on GaN are 2.3 eV for holes and 0.1 for electrons, against a measured 1.2 and 2.8 (Supardan and colleagues, 2019)."], "quench_ps": 14.1, "partly_crystallised": false, "strongest_bragg_peak_of_the_cations": 0.375, "barriers_ev": {"electrons": -0.053, "holes": 2.28}, "r2scan_gap_at_one_k_point_ev": 1.609, "largest_force_left_ev_angstrom": 0.339, "structure_from_learned_potential": {"lattice_angstrom": [[9.228, 5.328, 0.0], [-9.228, 5.328, 0.0], [0.0, 0.0, 44.368]], "sites_fractional": [["Si", 0.9956, 0.4974, 0.6201], ["Si", 0.1638, 0.8372, 0.6183], ["Si", 0.0001, 0.0049, 0.6177], ["Si", 0.1682, 0.3396, 0.6191], ["Si", 0.3362, 0.6775, 0.6196], ["Si", 0.3312, 0.1721, 0.6184], ["Si", 0.4984, 0.5036, 0.6164], ["Si", 0.6647, 0.8352, 0.6176], ["Si", 0.4959, 0.0059, 0.618], ["Si", 0.6659, 0.3388, 0.6172], ["Si", 0.8325, 0.669, 0.6191], ["Si", 0.8263, 0.1636, 0.617], ["C", 0.1643, 0.668, 0.6058], ["C", 0.3292, 0.0039, 0.6037], ["C", 0.1665, 0.1724, 0.604], ["C", 0.332, 0.5074, 0.6043], ["C", 0.4999, 0.8398, 0.6038], ["C", 0.4975, 0.3356, 0.6033], ["C", 0.6664, 0.6691, 0.6038], ["C", 0.8321, 0.9995, 0.6034], ["C", 0.6627, 0.1697, 0.6033], ["C", 0.8344, 0.5033, 0.6038], ["C", 0.9985, 0.8365, 0.6043], ["C", 0.9986, 0.3339, 0.6046], ["Si", 0.1661, 0.6665, 0.5619], ["Si", 0.3325, 0.0008, 0.5611], ["Si", 0.1667, 0.1678, 0.5612], ["Si", 0.3326, 0.5016, 0.5613], ["Si", 0.4998, 0.8344, 0.5612], ["Si", 0.4994, 0.3333, 0.5609], ["Si", 0.667, 0.6671, 0.5611], ["Si", 0.8332, 0.9995, 0.561], ["Si", 0.6657, 0.167, 0.561], ["Si", 0.834, 0.5006, 0.5614], ["Si", 0.9997, 0.8338, 0.5614], ["Si", 1.0, 0.3337, 0.5616], ["C", 0.1667, 0.5, 0.5468], ["C", 0.3333, 0.8333, 0.5468], ["C", 0.1667, 1.0, 0.5468], ["C", 0.3333, 0.3333, 0.5468], ["C", 0.5, 0.6667, 0.5468], ["C", 0.5, 0.1667, 0.5468], ["C", 0.6667, 0.5, 0.5468], ["C", 0.8333, 0.8333, 0.5468], ["C", 0.6667, 1.0, 0.5468], ["C", 0.8333, 0.3333, 0.5468], ["C", 0.0, 0.6667, 0.5468], ["C", 0.0, 0.1667, 0.5468], ["Si", 0.1667, 0.5, 0.5042], ["Si", 0.3333, 0.8333, 0.5042], ["Si", 0.1667, 1.0, 0.5042], ["Si", 0.3333, 0.3333, 0.5042], ["Si", 0.5, 0.6667, 0.5042], ["Si", 0.5, 0.1667, 0.5042], ["Si", 0.6667, 0.5, 0.5042], ["Si", 0.8333, 0.8333, 0.5042], ["Si", 0.6667, 1.0, 0.5042], ["Si", 0.8333, 0.3333, 0.5042], ["Si", 0.0, 0.6667, 0.5042], ["Si", 0.0, 0.1667, 0.5042], ["C", 0.1667, 0.6667, 0.4899], ["C", 0.3333, 0.0, 0.4899], ["C", 0.1667, 0.1667, 0.4899], ["C", 0.3333, 0.5, 0.4899], ["C", 0.5, 0.8333, 0.4899], ["C", 0.5, 0.3333, 0.4899], ["C", 0.6667, 0.6667, 0.4899], ["C", 0.8333, 0.0, 0.4899], ["C", 0.6667, 0.1667, 0.4899], ["C", 0.8333, 0.5, 0.4899], ["C", 0.0, 0.8333, 0.4899], ["C", 0.0, 0.3333, 0.4899], ["Si", 0.1667, 0.6667, 0.4474], ["Si", 0.3333, 0.0, 0.4474], ["Si", 0.1667, 0.1667, 0.4474], ["Si", 0.3333, 0.5, 0.4474], ["Si", 0.5, 0.8333, 0.4474], ["Si", 0.5, 0.3333, 0.4474], ["Si", 0.6667, 0.6667, 0.4474], ["Si", 0.8333, 0.0, 0.4474], ["Si", 0.6667, 0.1667, 0.4474], ["Si", 0.8333, 0.5, 0.4474], ["Si", 0.0, 0.8333, 0.4474], ["Si", 0.0, 0.3333, 0.4474], ["C", 1.0, 0.5, 0.4333], ["C", 0.1667, 0.8333, 0.4333], ["C", 0.0, 0.0, 0.4333], ["C", 0.1667, 0.3333, 0.4333], ["C", 0.3333, 0.6667, 0.4333], ["C", 0.3333, 0.1667, 0.4333], ["C", 0.5, 0.5, 0.4333], ["C", 0.6667, 0.8333, 0.4333], ["C", 0.5, 1.0, 0.4333], ["C", 0.6667, 0.3333, 0.4333], ["C", 0.8333, 0.6667, 0.4333], ["C", 0.8333, 0.1667, 0.4333], ["Si", 1.0, 0.5, 0.3907], ["Si", 0.1667, 0.8333, 0.3907], ["Si", 0.0, 0.0, 0.3907], ["Si", 0.1667, 0.3333, 0.3907], ["Si", 0.3333, 0.6667, 0.3907], ["Si", 0.3333, 0.1667, 0.3907], ["Si", 0.5, 0.5, 0.3907], ["Si", 0.6667, 0.8333, 0.3907], ["Si", 0.5, 1.0, 0.3907], ["Si", 0.6667, 0.3333, 0.3907], ["Si", 0.8333, 0.6667, 0.3907], ["Si", 0.8333, 0.1667, 0.3907], ["C", 0.1667, 0.6667, 0.3764], ["C", 0.3333, 0.0, 0.3764], ["C", 0.1667, 0.1667, 0.3764], ["C", 0.3333, 0.5, 0.3764], ["C", 0.5, 0.8333, 0.3764], ["C", 0.5, 0.3333, 0.3764], ["C", 0.6667, 0.6667, 0.3764], ["C", 0.8333, 0.0, 0.3764], ["C", 0.6667, 0.1667, 0.3764], ["C", 0.8333, 0.5, 0.3764], ["C", 0.0, 0.8333, 0.3764], ["C", 0.0, 0.3333, 0.3764], ["H", 0.1667, 0.6667, 0.3523], ["H", 0.3333, 0.0, 0.3523], ["H", 0.1667, 0.1667, 0.3523], ["H", 0.3333, 0.5, 0.3523], ["H", 0.5, 0.8333, 0.3523], ["H", 0.5, 0.3333, 0.3523], ["H", 0.6667, 0.6667, 0.3523], ["H", 0.8333, 0.0, 0.3523], ["H", 0.6667, 0.1667, 0.3523], ["H", 0.8333, 0.5, 0.3523], ["H", 0.0, 0.8333, 0.3523], ["H", 0.0, 0.3333, 0.3523], ["Si", 0.9998, 0.4988, 0.0003], ["Si", 0.1724, 0.8378, 0.9999], ["Si", 0.0014, 0.9993, 0.9987], ["Si", 0.1749, 0.3341, 0.9996], ["Si", 0.3312, 0.6627, 0.9978], ["Si", 0.3372, 0.1667, 0.0013], ["Si", 0.5081, 0.5035, 0.0005], ["Si", 0.6674, 0.8339, 0.9975], ["Si", 0.5017, 0.0026, 0.9986], ["Si", 0.6662, 0.3366, 0.0014], ["Si", 0.8351, 0.6683, 0.9999], ["Si", 0.8345, 0.167, 0.9996], ["C", 0.1677, 0.6669, 0.0132], ["C", 0.3374, 0.001, 0.0148], ["C", 0.168, 0.1659, 0.0137], ["C", 0.3379, 0.502, 0.0137], ["C", 0.4991, 0.8326, 0.0118], ["C", 0.5001, 0.3349, 0.0156], ["C", 0.6708, 0.6712, 0.0142], ["C", 0.8339, 0.9997, 0.0131], ["C", 0.6679, 0.1674, 0.0139], ["C", 0.8361, 0.5023, 0.0144], ["C", 0.0032, 0.8344, 0.0137], ["C", 0.0043, 0.3333, 0.0134], ["Si", 0.167, 0.6668, 0.0563], ["Si", 0.3344, 0.0001, 0.057], ["Si", 0.1665, 0.1665, 0.0565], ["Si", 0.3341, 0.5006, 0.0565], ["Si", 0.4997, 0.833, 0.0557], ["Si", 0.4998, 0.3337, 0.0573], ["Si", 0.6675, 0.668, 0.0566], ["Si", 0.8331, 0.9995, 0.0561], ["Si", 0.6665, 0.1662, 0.0565], ["Si", 0.8341, 0.5007, 0.0568], ["Si", 0.0005, 0.8336, 0.0564], ["Si", 0.0008, 0.3331, 0.0565], ["C", 0.1667, 0.5, 0.0708], ["C", 0.3333, 0.8333, 0.0708], ["C", 0.1667, 1.0, 0.0708], ["C", 0.3333, 0.3333, 0.0708], ["C", 0.5, 0.6667, 0.0708], ["C", 0.5, 0.1667, 0.0708], ["C", 0.6667, 0.5, 0.0708], ["C", 0.8333, 0.8333, 0.0708], ["C", 0.6667, 1.0, 0.0708], ["C", 0.8333, 0.3333, 0.0708], ["C", 0.0, 0.6667, 0.0708], ["C", 0.0, 0.1667, 0.0708], ["Si", 0.1667, 0.5, 0.1135], ["Si", 0.3333, 0.8333, 0.1135], ["Si", 0.1667, 1.0, 0.1135], ["Si", 0.3333, 0.3333, 0.1135], ["Si", 0.5, 0.6667, 0.1135], ["Si", 0.5, 0.1667, 0.1135], ["Si", 0.6667, 0.5, 0.1135], ["Si", 0.8333, 0.8333, 0.1135], ["Si", 0.6667, 1.0, 0.1135], ["Si", 0.8333, 0.3333, 0.1135], ["Si", 0.0, 0.6667, 0.1135], ["Si", 0.0, 0.1667, 0.1135], ["C", 0.1667, 0.6667, 0.1277], ["C", 0.3333, 0.0, 0.1277], ["C", 0.1667, 0.1667, 0.1277], ["C", 0.3333, 0.5, 0.1277], ["C", 0.5, 0.8333, 0.1277], ["C", 0.5, 0.3333, 0.1277], ["C", 0.6667, 0.6667, 0.1277], ["C", 0.8333, 0.0, 0.1277], ["C", 0.6667, 0.1667, 0.1277], ["C", 0.8333, 0.5, 0.1277], ["C", 0.0, 0.8333, 0.1277], ["C", 0.0, 0.3333, 0.1277], ["Si", 0.1667, 0.6667, 0.1703], ["Si", 0.3333, 0.0, 0.1703], ["Si", 0.1667, 0.1667, 0.1703], ["Si", 0.3333, 0.5, 0.1703], ["Si", 0.5, 0.8333, 0.1703], ["Si", 0.5, 0.3333, 0.1703], ["Si", 0.6667, 0.6667, 0.1703], ["Si", 0.8333, 0.0, 0.1703], ["Si", 0.6667, 0.1667, 0.1703], ["Si", 0.8333, 0.5, 0.1703], ["Si", 0.0, 0.8333, 0.1703], ["Si", 0.0, 0.3333, 0.1703], ["C", 1.0, 0.5, 0.1843], ["C", 0.1667, 0.8333, 0.1843], ["C", 0.0, 0.0, 0.1843], ["C", 0.1667, 0.3333, 0.1843], ["C", 0.3333, 0.6667, 0.1843], ["C", 0.3333, 0.1667, 0.1843], ["C", 0.5, 0.5, 0.1843], ["C", 0.6667, 0.8333, 0.1843], ["C", 0.5, 1.0, 0.1843], ["C", 0.6667, 0.3333, 0.1843], ["C", 0.8333, 0.6667, 0.1843], ["C", 0.8333, 0.1667, 0.1843], ["Si", 1.0, 0.5, 0.227], ["Si", 0.1667, 0.8333, 0.227], ["Si", 0.0, 0.0, 0.227], ["Si", 0.1667, 0.3333, 0.227], ["Si", 0.3333, 0.6667, 0.227], ["Si", 0.3333, 0.1667, 0.227], ["Si", 0.5, 0.5, 0.227], ["Si", 0.6667, 0.8333, 0.227], ["Si", 0.5, 1.0, 0.227], ["Si", 0.6667, 0.3333, 0.227], ["Si", 0.8333, 0.6667, 0.227], ["Si", 0.8333, 0.1667, 0.227], ["C", 0.1667, 0.6667, 0.2412], ["C", 0.3333, 0.0, 0.2412], ["C", 0.1667, 0.1667, 0.2412], ["C", 0.3333, 0.5, 0.2412], ["C", 0.5, 0.8333, 0.2412], ["C", 0.5, 0.3333, 0.2412], ["C", 0.6667, 0.6667, 0.2412], ["C", 0.8333, 0.0, 0.2412], ["C", 0.6667, 0.1667, 0.2412], ["C", 0.8333, 0.5, 0.2412], ["C", 0.0, 0.8333, 0.2412], ["C", 0.0, 0.3333, 0.2412], ["H", 0.1667, 0.6667, 0.2653], ["H", 0.3333, 0.0, 0.2653], ["H", 0.1667, 0.1667, 0.2653], ["H", 0.3333, 0.5, 0.2653], ["H", 0.5, 0.8333, 0.2653], ["H", 0.5, 0.3333, 0.2653], ["H", 0.6667, 0.6667, 0.2653], ["H", 0.8333, 0.0, 0.2653], ["H", 0.6667, 0.1667, 0.2653], ["H", 0.8333, 0.5, 0.2653], ["H", 0.0, 0.8333, 0.2653], ["H", 0.0, 0.3333, 0.2653], ["O", 0.8873, 0.5904, 0.7976], ["Er", 0.4903, 0.8044, 0.9239], ["O", 0.7485, 0.9658, 0.7714], ["O", 0.835, 0.6643, 0.6555], ["Ti", 0.821, 0.5061, 0.8719], ["Ti", 0.8537, 0.9195, 0.735], ["O", 0.231, 0.7142, 0.7116], ["O", 0.1876, 0.8552, 0.9631], ["Ti", 0.1159, 0.2794, 0.7566], ["O", 0.3373, 0.3294, 0.8834], ["O", 0.4452, 0.0461, 0.8441], ["O", 0.4038, 0.5668, 0.7044], ["Ti", 0.1475, 0.0391, 0.6841], ["O", 0.3541, 0.7128, 0.6571], ["Er", 0.6938, 0.6219, 0.8109], ["O", 0.0446, 0.0237, 0.8574], ["O", 0.4992, 0.1753, 0.7417], ["Er", 0.6726, 0.1288, 0.8609], ["Er", 0.3881, 0.3335, 0.9314], ["O", 0.8044, 0.7339, 0.7591], ["O", 0.5111, 0.393, 0.7055], ["O", 0.8698, 0.0863, 0.7203], ["O", 0.0362, 0.2834, 0.9125], ["Er", 0.5228, 0.1929, 0.6881], ["O", 0.0444, 0.2984, 0.7924], ["O", 0.8102, 0.1443, 0.6527], ["Ti", 0.5514, 0.2499, 0.779], ["O", 0.7162, 0.3647, 0.8437], ["O", 0.5115, 0.9065, 0.7042], ["O", 0.4978, 0.9778, 0.7804], ["O", 0.1972, 0.0316, 0.9138], ["Ti", 0.5371, 0.764, 0.6874], ["O", 0.1733, 0.8747, 0.8377], ["Er", 0.9269, 0.0629, 0.8137], ["O", 0.3429, 0.1619, 0.9647], ["O", 0.5278, 0.5091, 0.9639], ["Ti", 0.9846, 0.8328, 0.8501], ["O", 0.8991, 0.8444, 0.8138], ["O", 0.7271, 0.2539, 0.7813], ["O", 0.4255, 0.7169, 0.8781], ["Ti", 0.6832, 0.6342, 0.931], ["O", 0.203, 0.207, 0.7068], ["Er", 0.2228, 0.7201, 0.8681], ["O", 0.9138, 0.2342, 0.8472], ["Ti", 0.1137, 0.5749, 0.7378], ["O", 0.3628, 0.1266, 0.7948], ["Ti", 0.3987, 0.5308, 0.8719], ["O", 0.1549, 0.8538, 0.7741], ["Er", 0.9152, 0.4067, 0.8092], ["O", 0.4979, 0.0079, 0.9609], ["O", 0.0024, 0.4887, 0.9626], ["O", 0.3279, 0.181, 0.6563], ["Ti", 0.5777, 0.8764, 0.7966], ["O", 0.7549, 0.2763, 0.7057], ["O", 0.8327, 0.6712, 0.9629], ["Er", 0.9621, 0.2647, 0.6846], ["O", 0.8358, 0.3433, 0.8933], ["O", 0.4745, 0.0091, 0.6548], ["Ti", 0.3448, 0.0151, 0.9342], ["O", 0.1516, 0.5531, 0.9057], ["O", 0.0171, 0.0183, 0.6551], ["O", 0.5285, 0.6861, 0.7844], ["O", 0.983, 0.4785, 0.6576], ["O", 0.1784, 0.347, 0.6566], ["Er", 0.0144, 0.8142, 0.9302], ["Er", 0.6981, 0.2335, 0.9326], ["O", 0.3039, 0.4029, 0.7638], ["O", 0.6515, 0.8255, 0.6546], ["O", 0.6627, 0.3472, 0.6538], ["O", 0.2109, 0.4728, 0.8531], ["O", 0.6769, 0.0307, 0.9058], ["O", 0.3597, 0.7742, 0.8182], ["O", 0.8297, 0.1667, 0.9626], ["Er", 0.5423, 0.5601, 0.7424], ["O", 0.721, 0.5121, 0.9094], ["Er", 0.2906, 0.1153, 0.8692], ["O", 0.4816, 0.5432, 0.8365], ["Er", 0.2412, 0.0525, 0.7493], ["O", 0.0708, 0.3893, 0.7281], ["O", 0.3109, 0.641, 0.9603], ["Er", 0.3036, 0.5408, 0.8047], ["O", 0.5004, 0.5798, 0.9125], ["Ti", 0.962, 0.7139, 0.7676], ["O", 0.4783, 0.1779, 0.9111], ["O", 0.9996, 0.5254, 0.8534], ["Er", 0.8305, 0.5082, 0.6854], ["Er", 0.8737, 0.0402, 0.9285], ["O", 0.0204, 0.7383, 0.8852], ["O", 0.0582, 0.0872, 0.7662], ["Ti", 0.1332, 0.4655, 0.9406], ["Ti", 0.3373, 0.939, 0.8109], ["O", 0.7942, 0.651, 0.8547], ["O", 0.9977, 0.9939, 0.962], ["O", 0.1366, 0.5727, 0.7777], ["O", 0.1963, 0.3458, 0.9621], ["O", 0.6881, 0.9668, 0.8296], ["O", 0.5851, 0.4336, 0.778], ["O", 0.0162, 0.9246, 0.7166], ["O", 0.6777, 0.7805, 0.7158], ["O", 0.8111, 0.811, 0.9141], ["Ti", 0.3157, 0.8491, 0.6816], ["Ti", 0.0205, 0.3717, 0.8772], ["O", 0.9515, 0.5953, 0.7337], ["O", 0.6618, 0.3465, 0.9657], ["O", 0.6622, 0.8315, 0.9602], ["O", 0.1711, 0.847, 0.6559], ["Ti", 0.3633, 0.3976, 0.6836], ["Er", 0.6787, 0.0992, 0.7404], ["O", 0.4841, 0.4987, 0.653], ["O", 0.2948, 0.0004, 0.7022], ["O", 0.3303, 0.8733, 0.9092]]}, "structure_after_r2scan": {"lattice_angstrom": [[9.228, 5.328, 0.0], [-9.228, 5.328, 0.0], [0.0, 0.0, 44.368]], "sites_fractional": [["Si", 0.9958, 0.4938, 0.6198], ["Si", 0.1642, 0.8341, 0.6181], ["Si", 0.0006, 0.0022, 0.6177], ["Si", 0.1676, 0.3361, 0.6192], ["Si", 0.3362, 0.6742, 0.6193], ["Si", 0.3315, 0.1693, 0.6184], ["Si", 0.4982, 0.5006, 0.6166], ["Si", 0.6648, 0.8326, 0.6176], ["Si", 0.4963, 0.003, 0.6181], ["Si", 0.6655, 0.3352, 0.6173], ["Si", 0.8323, 0.6653, 0.6194], ["Si", 0.827, 0.1609, 0.617], ["C", 0.1643, 0.6653, 0.6058], ["C", 0.3297, 0.0014, 0.6038], ["C", 0.1668, 0.1698, 0.604], ["C", 0.3321, 0.5045, 0.6045], ["C", 0.5001, 0.8374, 0.6039], ["C", 0.4978, 0.3335, 0.6035], ["C", 0.6664, 0.6665, 0.604], ["C", 0.8323, 0.997, 0.6035], ["C", 0.6631, 0.1672, 0.6035], ["C", 0.834, 0.5001, 0.604], ["C", 0.9983, 0.8336, 0.6045], ["C", 0.9987, 0.3311, 0.6045], ["Si", 0.166, 0.6659, 0.5619], ["Si", 0.3325, 0.0005, 0.5612], ["Si", 0.1668, 0.1673, 0.5612], ["Si", 0.3326, 0.5011, 0.5614], ["Si", 0.5, 0.8341, 0.5612], ["Si", 0.4994, 0.3329, 0.561], ["Si", 0.667, 0.6666, 0.5613], ["Si", 0.8332, 0.999, 0.561], ["Si", 0.6657, 0.1666, 0.561], ["Si", 0.8337, 0.5, 0.5614], ["Si", 0.9995, 0.8331, 0.5615], ["Si", 0.0, 0.3331, 0.5615], ["C", 0.1667, 0.5, 0.5468], ["C", 0.3333, 0.8333, 0.5468], ["C", 0.1667, 1.0, 0.5468], ["C", 0.3333, 0.3333, 0.5468], ["C", 0.5, 0.6667, 0.5468], ["C", 0.5, 0.1667, 0.5468], ["C", 0.6667, 0.5, 0.5468], ["C", 0.8333, 0.8333, 0.5468], ["C", 0.6667, 1.0, 0.5468], ["C", 0.8333, 0.3333, 0.5468], ["C", 0.0, 0.6667, 0.5468], ["C", 0.0, 0.1667, 0.5468], ["Si", 0.1667, 0.5, 0.5042], ["Si", 0.3333, 0.8333, 0.5042], ["Si", 0.1667, 1.0, 0.5042], ["Si", 0.3333, 0.3333, 0.5042], ["Si", 0.5, 0.6667, 0.5042], ["Si", 0.5, 0.1667, 0.5042], ["Si", 0.6667, 0.5, 0.5042], ["Si", 0.8333, 0.8333, 0.5042], ["Si", 0.6667, 1.0, 0.5042], ["Si", 0.8333, 0.3333, 0.5042], ["Si", 0.0, 0.6667, 0.5042], ["Si", 0.0, 0.1667, 0.5042], ["C", 0.1667, 0.6667, 0.4899], ["C", 0.3333, 0.0, 0.4899], ["C", 0.1667, 0.1667, 0.4899], ["C", 0.3333, 0.5, 0.4899], ["C", 0.5, 0.8333, 0.4899], ["C", 0.5, 0.3333, 0.4899], ["C", 0.6667, 0.6667, 0.4899], ["C", 0.8333, 0.0, 0.4899], ["C", 0.6667, 0.1667, 0.4899], ["C", 0.8333, 0.5, 0.4899], ["C", 0.0, 0.8333, 0.4899], ["C", 0.0, 0.3333, 0.4899], ["Si", 0.1667, 0.6667, 0.4474], ["Si", 0.3333, 0.0, 0.4474], ["Si", 0.1667, 0.1667, 0.4474], ["Si", 0.3333, 0.5, 0.4474], ["Si", 0.5, 0.8333, 0.4474], ["Si", 0.5, 0.3333, 0.4474], ["Si", 0.6667, 0.6667, 0.4474], ["Si", 0.8333, 0.0, 0.4474], ["Si", 0.6667, 0.1667, 0.4474], ["Si", 0.8333, 0.5, 0.4474], ["Si", 0.0, 0.8333, 0.4474], ["Si", 0.0, 0.3333, 0.4474], ["C", 1.0, 0.5, 0.4333], ["C", 0.1667, 0.8333, 0.4333], ["C", 0.0, 0.0, 0.4333], ["C", 0.1667, 0.3333, 0.4333], ["C", 0.3333, 0.6667, 0.4333], ["C", 0.3333, 0.1667, 0.4333], ["C", 0.5, 0.5, 0.4333], ["C", 0.6667, 0.8333, 0.4333], ["C", 0.5, 1.0, 0.4333], ["C", 0.6667, 0.3333, 0.4333], ["C", 0.8333, 0.6667, 0.4333], ["C", 0.8333, 0.1667, 0.4333], ["Si", 1.0, 0.5, 0.3907], ["Si", 0.1667, 0.8333, 0.3907], ["Si", 0.0, 0.0, 0.3907], ["Si", 0.1667, 0.3333, 0.3907], ["Si", 0.3333, 0.6667, 0.3907], ["Si", 0.3333, 0.1667, 0.3907], ["Si", 0.5, 0.5, 0.3907], ["Si", 0.6667, 0.8333, 0.3907], ["Si", 0.5, 1.0, 0.3907], ["Si", 0.6667, 0.3333, 0.3907], ["Si", 0.8333, 0.6667, 0.3907], ["Si", 0.8333, 0.1667, 0.3907], ["C", 0.1667, 0.6667, 0.3764], ["C", 0.3333, 0.0, 0.3764], ["C", 0.1667, 0.1667, 0.3764], ["C", 0.3333, 0.5, 0.3764], ["C", 0.5, 0.8333, 0.3764], ["C", 0.5, 0.3333, 0.3764], ["C", 0.6667, 0.6667, 0.3764], ["C", 0.8333, 0.0, 0.3764], ["C", 0.6667, 0.1667, 0.3764], ["C", 0.8333, 0.5, 0.3764], ["C", 0.0, 0.8333, 0.3764], ["C", 0.0, 0.3333, 0.3764], ["H", 0.1667, 0.6667, 0.3523], ["H", 0.3333, 0.0, 0.3523], ["H", 0.1667, 0.1667, 0.3523], ["H", 0.3333, 0.5, 0.3523], ["H", 0.5, 0.8333, 0.3523], ["H", 0.5, 0.3333, 0.3523], ["H", 0.6667, 0.6667, 0.3523], ["H", 0.8333, 0.0, 0.3523], ["H", 0.6667, 0.1667, 0.3523], ["H", 0.8333, 0.5, 0.3523], ["H", 0.0, 0.8333, 0.3523], ["H", 0.0, 0.3333, 0.3523], ["Si", 0.999, 0.4993, 0.001], ["Si", 0.1697, 0.8358, 0.9999], ["Si", 0.9992, 0.9964, 0.9982], ["Si", 0.1697, 0.3328, 0.9998], ["Si", 0.334, 0.666, 0.9998], ["Si", 0.3354, 0.1651, 0.0005], ["Si", 0.5064, 0.5, 0.9998], ["Si", 0.6662, 0.8321, 0.9973], ["Si", 0.5007, 0.0012, 0.999], ["Si", 0.6647, 0.3332, 0.0003], ["Si", 0.8337, 0.6659, 0.9992], ["Si", 0.8324, 0.1651, 0.9989], ["C", 0.1678, 0.6669, 0.0137], ["C", 0.3355, 0.9995, 0.0145], ["C", 0.1662, 0.1648, 0.0129], ["C", 0.3365, 0.5004, 0.0132], ["C", 0.5004, 0.8332, 0.0125], ["C", 0.4992, 0.3326, 0.015], ["C", 0.669, 0.6686, 0.0135], ["C", 0.8331, 0.9985, 0.0127], ["C", 0.6672, 0.166, 0.0137], ["C", 0.8335, 0.5, 0.014], ["C", 0.0011, 0.8322, 0.0135], ["C", 0.0012, 0.3321, 0.0133], ["Si", 0.1669, 0.667, 0.0566], ["Si", 0.334, 0.9999, 0.0568], ["Si", 0.1662, 0.1662, 0.0562], ["Si", 0.3341, 0.5, 0.0564], ["Si", 0.5001, 0.8334, 0.0561], ["Si", 0.4998, 0.3331, 0.0569], ["Si", 0.6672, 0.6674, 0.0563], ["Si", 0.833, 0.9993, 0.0559], ["Si", 0.6664, 0.1661, 0.0564], ["Si", 0.8334, 0.5003, 0.0567], ["Si", 0.9999, 0.8331, 0.0563], ["Si", 0.0, 0.3325, 0.0565], ["C", 0.1667, 0.5, 0.0708], ["C", 0.3333, 0.8333, 0.0708], ["C", 0.1667, 1.0, 0.0708], ["C", 0.3333, 0.3333, 0.0708], ["C", 0.5, 0.6667, 0.0708], ["C", 0.5, 0.1667, 0.0708], ["C", 0.6667, 0.5, 0.0708], ["C", 0.8333, 0.8333, 0.0708], ["C", 0.6667, 1.0, 0.0708], ["C", 0.8333, 0.3333, 0.0708], ["C", 0.0, 0.6667, 0.0708], ["C", 0.0, 0.1667, 0.0708], ["Si", 0.1667, 0.5, 0.1135], ["Si", 0.3333, 0.8333, 0.1135], ["Si", 0.1667, 1.0, 0.1135], ["Si", 0.3333, 0.3333, 0.1135], ["Si", 0.5, 0.6667, 0.1135], ["Si", 0.5, 0.1667, 0.1135], ["Si", 0.6667, 0.5, 0.1135], ["Si", 0.8333, 0.8333, 0.1135], ["Si", 0.6667, 1.0, 0.1135], ["Si", 0.8333, 0.3333, 0.1135], ["Si", 0.0, 0.6667, 0.1135], ["Si", 0.0, 0.1667, 0.1135], ["C", 0.1667, 0.6667, 0.1277], ["C", 0.3333, 0.0, 0.1277], ["C", 0.1667, 0.1667, 0.1277], ["C", 0.3333, 0.5, 0.1277], ["C", 0.5, 0.8333, 0.1277], ["C", 0.5, 0.3333, 0.1277], ["C", 0.6667, 0.6667, 0.1277], ["C", 0.8333, 0.0, 0.1277], ["C", 0.6667, 0.1667, 0.1277], ["C", 0.8333, 0.5, 0.1277], ["C", 0.0, 0.8333, 0.1277], ["C", 0.0, 0.3333, 0.1277], ["Si", 0.1667, 0.6667, 0.1703], ["Si", 0.3333, 0.0, 0.1703], ["Si", 0.1667, 0.1667, 0.1703], ["Si", 0.3333, 0.5, 0.1703], ["Si", 0.5, 0.8333, 0.1703], ["Si", 0.5, 0.3333, 0.1703], ["Si", 0.6667, 0.6667, 0.1703], ["Si", 0.8333, 0.0, 0.1703], ["Si", 0.6667, 0.1667, 0.1703], ["Si", 0.8333, 0.5, 0.1703], ["Si", 0.0, 0.8333, 0.1703], ["Si", 0.0, 0.3333, 0.1703], ["C", 1.0, 0.5, 0.1843], ["C", 0.1667, 0.8333, 0.1843], ["C", 0.0, 0.0, 0.1843], ["C", 0.1667, 0.3333, 0.1843], ["C", 0.3333, 0.6667, 0.1843], ["C", 0.3333, 0.1667, 0.1843], ["C", 0.5, 0.5, 0.1843], ["C", 0.6667, 0.8333, 0.1843], ["C", 0.5, 1.0, 0.1843], ["C", 0.6667, 0.3333, 0.1843], ["C", 0.8333, 0.6667, 0.1843], ["C", 0.8333, 0.1667, 0.1843], ["Si", 1.0, 0.5, 0.227], ["Si", 0.1667, 0.8333, 0.227], ["Si", 0.0, 0.0, 0.227], ["Si", 0.1667, 0.3333, 0.227], ["Si", 0.3333, 0.6667, 0.227], ["Si", 0.3333, 0.1667, 0.227], ["Si", 0.5, 0.5, 0.227], ["Si", 0.6667, 0.8333, 0.227], ["Si", 0.5, 1.0, 0.227], ["Si", 0.6667, 0.3333, 0.227], ["Si", 0.8333, 0.6667, 0.227], ["Si", 0.8333, 0.1667, 0.227], ["C", 0.1667, 0.6667, 0.2412], ["C", 0.3333, 0.0, 0.2412], ["C", 0.1667, 0.1667, 0.2412], ["C", 0.3333, 0.5, 0.2412], ["C", 0.5, 0.8333, 0.2412], ["C", 0.5, 0.3333, 0.2412], ["C", 0.6667, 0.6667, 0.2412], ["C", 0.8333, 0.0, 0.2412], ["C", 0.6667, 0.1667, 0.2412], ["C", 0.8333, 0.5, 0.2412], ["C", 0.0, 0.8333, 0.2412], ["C", 0.0, 0.3333, 0.2412], ["H", 0.1667, 0.6667, 0.2653], ["H", 0.3333, 0.0, 0.2653], ["H", 0.1667, 0.1667, 0.2653], ["H", 0.3333, 0.5, 0.2653], ["H", 0.5, 0.8333, 0.2653], ["H", 0.5, 0.3333, 0.2653], ["H", 0.6667, 0.6667, 0.2653], ["H", 0.8333, 0.0, 0.2653], ["H", 0.6667, 0.1667, 0.2653], ["H", 0.8333, 0.5, 0.2653], ["H", 0.0, 0.8333, 0.2653], ["H", 0.0, 0.3333, 0.2653], ["O", 0.8809, 0.5645, 0.7961], ["Er", 0.4923, 0.7954, 0.9226], ["O", 0.7557, 0.9514, 0.7704], ["O", 0.835, 0.655, 0.6558], ["Ti", 0.8049, 0.4651, 0.8692], ["Ti", 0.8566, 0.9082, 0.7344], ["O", 0.2356, 0.7089, 0.7118], ["O", 0.1794, 0.8465, 0.9628], ["Ti", 0.1227, 0.2637, 0.7544], ["O", 0.3428, 0.3164, 0.8835], ["O", 0.4369, 0.0195, 0.8461], ["O", 0.4064, 0.5579, 0.7051], ["Ti", 0.149, 0.033, 0.6838], ["O", 0.3527, 0.7065, 0.657], ["Er", 0.6945, 0.603, 0.81], ["O", 0.0724, 0.0105, 0.8498], ["O", 0.5033, 0.1588, 0.7407], ["Er", 0.6724, 0.1034, 0.8595], ["Er", 0.4072, 0.3245, 0.9303], ["O", 0.8, 0.7104, 0.7572], ["O", 0.5076, 0.3791, 0.7056], ["O", 0.8737, 0.0757, 0.7195], ["O", 0.0073, 0.199, 0.8998], ["Er", 0.5254, 0.1858, 0.6882], ["O", 0.0412, 0.2774, 0.7895], ["O", 0.8124, 0.1406, 0.6526], ["Ti", 0.5539, 0.2329, 0.778], ["O", 0.6997, 0.3253, 0.8423], ["O", 0.5167, 0.8995, 0.7043], ["O", 0.5032, 0.9584, 0.7793], ["O", 0.1976, 0.0205, 0.9137], ["Ti", 0.539, 0.7555, 0.6876], ["O", 0.1649, 0.8192, 0.8316], ["Er", 0.9289, 0.0455, 0.8112], ["O", 0.3381, 0.1573, 0.9639], ["O", 0.5245, 0.4999, 0.9631], ["Ti", 0.9951, 0.8118, 0.8462], ["O", 0.8841, 0.8221, 0.8137], ["O", 0.7303, 0.2388, 0.7799], ["O", 0.4117, 0.6954, 0.8788], ["Ti", 0.6834, 0.6204, 0.9295], ["O", 0.2017, 0.199, 0.7073], ["Er", 0.2076, 0.6902, 0.8692], ["O", 0.9049, 0.2163, 0.8422], ["Ti", 0.1217, 0.5632, 0.7372], ["O", 0.3645, 0.0966, 0.7937], ["Ti", 0.3923, 0.5129, 0.8711], ["O", 0.1409, 0.8237, 0.7683], ["Er", 0.9205, 0.3874, 0.8072], ["O", 0.497, 0.0035, 0.961], ["O", 0.0084, 0.499, 0.9633], ["O", 0.3294, 0.1772, 0.6566], ["Ti", 0.5824, 0.8572, 0.7957], ["O", 0.7555, 0.2618, 0.7053], ["O", 0.8329, 0.6657, 0.962], ["Er", 0.9614, 0.2562, 0.6843], ["O", 0.8265, 0.3087, 0.8923], ["O", 0.4753, 0.005, 0.655], ["Ti", 0.34, 0.9974, 0.9345], ["O", 0.1363, 0.5067, 0.9056], ["O", 0.0189, 0.0152, 0.6551], ["O", 0.5337, 0.6663, 0.7835], ["O", 0.9828, 0.4709, 0.6574], ["O", 0.1761, 0.3405, 0.6568], ["Er", 0.0128, 0.816, 0.9294], ["Er", 0.6878, 0.2134, 0.9319], ["O", 0.3082, 0.3914, 0.7635], ["O", 0.6512, 0.8209, 0.6546], ["O", 0.6618, 0.3393, 0.6542], ["O", 0.2077, 0.4552, 0.8512], ["O", 0.6638, 0.0092, 0.9056], ["O", 0.377, 0.7573, 0.8168], ["O", 0.8269, 0.1629, 0.9616], ["Er", 0.5459, 0.5465, 0.7417], ["O", 0.7107, 0.4902, 0.9085], ["Er", 0.2904, 0.1021, 0.8704], ["O", 0.4842, 0.5312, 0.8365], ["Er", 0.2401, 0.0292, 0.7488], ["O", 0.0792, 0.3792, 0.7268], ["O", 0.3219, 0.6551, 0.9613], ["Er", 0.3097, 0.5275, 0.8035], ["O", 0.5003, 0.569, 0.912], ["Ti", 0.9524, 0.6823, 0.7646], ["O", 0.4752, 0.1608, 0.911], ["O", 0.9866, 0.5025, 0.8534], ["Er", 0.8318, 0.4961, 0.6842], ["Er", 0.8586, 0.0215, 0.9294], ["O", 0.0421, 0.7537, 0.8843], ["O", 0.0642, 0.0701, 0.7653], ["Ti", 0.1564, 0.4953, 0.9448], ["Ti", 0.3466, 0.9186, 0.8116], ["O", 0.8042, 0.6233, 0.8527], ["O", 0.9922, 0.9852, 0.9613], ["O", 0.1412, 0.5561, 0.7776], ["O", 0.1803, 0.3477, 0.9614], ["O", 0.6915, 0.9497, 0.8286], ["O", 0.5829, 0.4149, 0.7772], ["O", 0.0188, 0.9146, 0.7153], ["O", 0.6789, 0.7703, 0.7157], ["O", 0.8076, 0.7997, 0.9131], ["Ti", 0.317, 0.8426, 0.681], ["Ti", 0.0102, 0.331, 0.8757], ["O", 0.9497, 0.5661, 0.7317], ["O", 0.6568, 0.3338, 0.9643], ["O", 0.6589, 0.8305, 0.9601], ["O", 0.1723, 0.8414, 0.6558], ["Ti", 0.3626, 0.3886, 0.6834], ["Er", 0.6807, 0.0844, 0.7393], ["O", 0.4837, 0.4938, 0.6534], ["O", 0.2985, 0.9955, 0.702], ["O", 0.3217, 0.8486, 0.9111]]}, "definitions": "The barrier for holes is the channel's valence edge less the insulator's, and that for electrons is the insulator's conduction edge less the channel's. By our own rule, the glass's valence edge passes over one filled level for every 20 anions, which in oxides usually puts it 0.2 to 0.7 eV under the highest, and with nitrogen can put it further. Its conduction edge passes over up to as many empty levels that are spread over fewer than ten atoms.", "run_times": ["r²SCAN and HSE06 on the channel's crystal in our DFT code (8 atoms): 8 s on 16 vCPUs (Intel Xeon).", "melt, quench and vibrations of the glass with PET-MAD, 6 runs (99 atoms): 1,523 to 1,860 s each on 4 vCPUs (AMD EPYC).", "r²SCAN relaxation of the glass in our DFT code, 6 runs (99 atoms): 269 to 565 s each on 16 vCPUs (Intel Xeon).", "levels of the glass in our DFT code, once with HSE06 and twice with dielectric-dependent PBE0, 6 runs (99 atoms): 310 to 851 s each on 16 vCPUs (Intel Xeon).", "melt and quench of the insulator on the channel with PET-MAD, 10 runs (279 atoms): 729 to 2,580 s each on 16 vCPUs (AMD EPYC, Intel Xeon).", "r²SCAN relaxation of the stack in our DFT code, 10 runs (375 atoms): 301 to 792 s each on 16 vCPUs (Intel Xeon)."]}